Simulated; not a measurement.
{"formula": "SrRh2Sb2", "space_group": "I4/mmm", "property": "orbital make-up of the electronic states", "method": {"name": "r²SCAN, with Löwdin's projections of the states", "program": "our DFT code", "known_error": "In our tests on 61 crystals, our DFT code and VASP agreed within 0.05 eV on a centre and 1 point on a share nine times in ten, but another choice of orbitals often changes a share by 10 to 60% of itself, and typically moves a centre by 0.1 eV, or by 0.3 for an early metal's d and 0.7 for a metal's p."}, "notes": ["Our DFT code projects the states on free atoms' orbitals, made orthogonal by Löwdin's method, and our own script averages over energy, so counts and shares are approximate.", "A shell's centre is the mean energy of the middle 80% of its filled states, over all its element's atoms, and its marks are the means around their 10% and 90% points. Its count includes its share of the bonds, so a formally empty shell has one too.", "Energies are from the Fermi level, and states are counted down to −12 eV, or −17 for Sb 5s and Sb 5p. A shell may have gaps between its marks, so its centre is a mean and needn't be a level. Weight in a distant band can pull a mark far out, and the centre too.", "Densities of states are of both spins, and are converged to about 5%, except beside narrow peaks and in dips. Those at the Fermi level are averaged over about 0.1 eV, so beside a steep edge they take in its tail.", "The rest of the states lies in shells that aren't named, such as most elements' outer s, or in no orbital, as between the atoms. Most metals' empty p shells aren't projected on, so their neighbours' counts and shares take in part of that weight.", "The empty d shell of Sr is projected on for the shares, and not for the counts.", "The d shell of Sr is wide enough to take in part of the neighbours' states, so its weight at the Fermi level can be too high.", "These states are calculated without spin–orbit coupling, which would split Sb 5p.", "The remaining notes are on the crystal's structure and ground state.", "The magnetic orders were compared without spin–orbit coupling, which is strong on Rh, and can change which is lowest."], "caution": "The crystal's structure or ground state is in some doubt; see the notes after the results.", "structure": {"cell": {"a": 4.49, "c": 11.337}, "sites": [["Sr", "2a", 0, 0, 0], ["Rh", "4d", 0, 0.5, 0.25], ["Sb", "4e", 0, 0, 0.3663]], "relaxed_in": "r²SCAN", "starting_structure": "a calculated one from the Alexandria database"}, "values": {"filled_shells": {"Rh 4d": {"electrons_per_atom": 8.6, "centre_eV": -2.76, "lower_mark_eV": -4.7, "upper_mark_eV": -1.1}, "Sb 5s": {"electrons_per_atom": 1.6, "centre_eV": -10.33, "lower_mark_eV": -11.3, "upper_mark_eV": -5.5}, "Sb 5p": {"electrons_per_atom": 3.6, "centre_eV": -3.95, "lower_mark_eV": -5.6, "upper_mark_eV": -1.0}}, "states_at_the_fermi_level_per_eV_per_atom": 0.64, "mean_states_per_eV_per_atom_in_ranges_from_the_fermi_level": {"−1.5 to 0 eV": 0.52, "−0.3 to 0 eV": 0.54, "0 to 0.3 eV": 0.79, "0 to 1.5 eV": 0.52}, "shares_at_the_fermi_level_percent": {"Rh 4d": 55, "Sb 5p": 23, "Sr 4d": 14, "Sb 5s": 2, "the rest": 6}, "states_at_the_fermi_level_per_eV_per_atom_of_its_element": {"Sr 4d": 0.43, "Rh 4d": 0.87, "Sb 5s": 0.037, "Sb 5p": 0.37}}, "ground_state": {"method": "r²SCAN", "program": "our DFT code", "energy_above_hull_meV_per_atom": 43, "magnetic_order": "ferromagnetic", "kind_of_order_is_decided_in_this_method": false}, "notes_on_the_results": {"notes": ["Within 1.5 eV of the Fermi level the density of states, per eV and atom and averaged over about 0.1 eV, is highest (0.83) at +0.20 eV. It stays above half of that from −0.72 to +0.97 eV. Within 1.5 eV of the Fermi level it is lowest (0.34) at −0.90 eV.", "The remaining notes are on the crystal's structure and ground state.", "The crystal lies 43 meV per atom above another structure of this formula, one from OQMD in space group P4/nmm.", "The magnetic order is undecided, since the lowest states are too close to rank with confidence. DFT often gives a metal weak moments that the real one lacks, so this one's may not be real."]}, "run_times": {"this_property": ["Our DFT code, r²SCAN single point with density of states, 2 runs (5 atoms, 9×9×9 k-mesh, 16×16×16 k-mesh for the density of states, spin-polarised): 34 to 53 s each on 16 vCPUs (Intel Xeon).", "Of these, the runs added for the analysis of the shells (methods run: r²SCAN) used 14 vCPU-minutes.", "Of these, the runs added for the analysis of the Fermi level (methods run: r²SCAN) used 9.1 vCPU-minutes.", "A calculation may also rest on runs that weren't added for it."]}}